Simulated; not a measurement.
{"formula": "Y2Co4Ge3P", "space_group": "P4mm", "property": "relaxed structure and formation energy", "method": {"name": "r²SCAN", "program": "dft", "known_error": "On magnetic metals in our tests, it missed measured formation enthalpies by 0.08 eV per atom and volumes by 2% on average. Its competing phases and elements may have used any of our builds. Put on one zero, their energies agreed within 0.13 meV per atom in nine of ten, but about one magnetic run in fifty ended in another state."}, "notes": ["A learned potential took the relaxation's first steps, and DFT finished it. No distortion of lower symmetry was looked for, except any that an order of spins or orbitals brings, so the crystal may be unstable against one.", "The hull is built from a list of measured and predicted phases of these elements, in the same method. Most of those were relaxed by a learned potential and then loosely by DFT, which in a few left the potential's cell as it was.", "In our tests the cohesive energies of 22 transition metals missed by 0.4 eV per atom on average, and a compound carries its elements' errors in proportion.", "The states at the Fermi level are averaged over about 0.1 eV.", "A label such as Y1 counts that element's sites, in the structure's order.", "Our list of phases has no other structure of this formula, so none was compared.", "r²SCAN puts the magnetic metals Cr, Fe and Co too low in energy beside many of their compounds, so one that has been made can seem unstable, most of all where that element is among its competing phases. In our tests, the formation energies of CoSb, Co₂P, Zr₂Co, HfCo₂, FeGe, FeSi and Cr₃Si lay about 0.1 to 0.2 eV per atom above measured ones, but those of Pt's alloys with Cr or Fe (CrPt₃, FePt, FePt₃ and Fe₃Pt) lay about as far below.", "r²SCAN can give a metal moments that are too large, or that the real one lacks, and can choose the wrong order."], "caution": "Some of these results are doubtful; see the notes after them.", "values": {"formation_energy_eV_per_atom": -0.678, "energy_above_hull_meV_per_atom": 6, "cohesive_energy_eV_per_atom": 4.89, "band_gap_eV": 0.0, "states_at_fermi_level_per_eV_per_atom": 0.45, "unenhanced_sommerfeld_coefficient_mJ_per_K2_per_mol_of_atoms": 1.07, "density_g_per_cm3": 7.28, "volume_Å3_per_atom": 15.12, "magnetic_order": "ferromagnetic", "kind_of_order_is_decided_in_this_method": false, "net_moment_μB_per_formula_unit": 1.55, "dimensions_of_bonding": 3, "is_polar": true, "nearest_neighbours_Å": {"Co–P": 2.21, "Co–Ge": 2.31, "Y–Co": 3.0, "Y–Ge": 3.05}, "neighbours": {"Y1": "8 Co (4 at 3.00 and 4 at 3.17 Å), 4 P at 3.05 Å and 4 Ge at 3.05 Å [1 more Ge at 3.53 Å]", "Y2": "8 Ge (4 at 3.05 and 4 at 3.07 Å) and 8 Co (4 at 3.19 and 4 at 3.21 Å)", "Co1": "2 P at 2.21 Å, 2 Ge at 2.33 Å, 4 Co at 2.78 Å and 4 Y (2 at 3.00 and 2 at 3.19 Å)", "Co2": "4 Ge (2 at 2.31 and 2 at 2.32 Å), 4 Co at 2.78 Å and 4 Y (2 at 3.17 and 2 at 3.21 Å)", "Ge1 and Ge2": "4 Co at 2.32 to 2.33 Å, 1 Ge at 2.57 Å and 4 Y at 3.05 to 3.07 Å [more Y from 3.53 Å]", "Ge3": "4 Co at 2.31 Å, 1 P at 2.53 Å and 4 Y at 3.05 Å", "P": "4 Co at 2.21 Å, 1 Ge at 2.53 Å and 4 Y at 3.05 Å"}, "shortest_distances_of_other_pairs_Å": {"Y–Y": 3.92}, "lowest_mixture_of_other_formulas": [{"formula": "YCo2Ge2", "space_group": "I4/mmm", "share_of_atoms": 0.5, "formation_energy_eV_per_atom": -0.557, "structure_is_from": "the Materials Project"}, {"formula": "YCo2GeP", "space_group": "I4mm", "share_of_atoms": 0.5, "formation_energy_eV_per_atom": -0.811, "structure_is_from": "OQMD"}], "energy_above_that_mixture_meV_per_atom": 6}, "structure": {"cell": {"a": 3.925, "c": 9.815}, "sites": [["Y", "1a", 0, 0, 0], ["Y", "1b", 0.5, 0.5, 0.4883], ["Co", "2c", 0.5, 0, 0.2318], ["Co", "2c", 0.5, 0, 0.7467], ["Ge", "1a", 0, 0, 0.3596], ["Ge", "1a", 0, 0, 0.6215], ["Ge", "1b", 0.5, 0.5, 0.8709], ["P", "1b", 0.5, 0.5, 0.1289]], "relaxed_in": "r²SCAN", "before_relaxation": {"source": "a calculated one, made by putting other elements into a structure from the Materials Project or the Crystallography Open Database and relaxing it with the learned potential PET-OMat", "space_group": "P4mm", "cell": {"a": 3.927, "c": 9.95}, "sites": [["Y", "1a", 0, 0, 0], ["Y", "1b", 0.5, 0.5, 0.4914], ["Co", "2c", 0.5, 0, 0.2325], ["Co", "2c", 0.5, 0, 0.7486], ["Ge", "1a", 0, 0, 0.3628], ["Ge", "1a", 0, 0, 0.6219], ["Ge", "1b", 0.5, 0.5, 0.8737], ["P", "1b", 0.5, 0.5, 0.1267]]}}, "notes_on_the_results": {"notes": ["Through its 4 P, Y1 shares edges with 4 Y, and corners with 4 Y (Y–P–Y 131°). That count leaves out Co and Ge.", "The formation energy is relative to hcp Y (ferromagnetic in r²SCAN, unlike the real metal; the moments lower that metal by about 40 meV per Y atom), ferromagnetic fcc Co (lower in r²SCAN than its usual form), diamond Ge and black P (measured enthalpies usually start from red P or else from white P, which lies higher).", "The relaxed crystal is itself among the listed phases, one built by analogy with a form of La₂Ni₄Ge₃P.", "The magnetic order is undecided, since the lowest states are too close to rank with confidence."]}, "run_times": {"relaxation_and_ground_state": ["The learned potential PET-OMat, first guess at the structure, which DFT may not use (10 atoms): 12 s on 4 vCPUs (AMD EPYC).", "r²SCAN single point, 4 runs (10 atoms): from 12 s (256 k-points, light settings) to 58 s (588 k-points, spin-polarised) on 4 vCPUs (AMD EPYC), summing to 1.9 min.", "r²SCAN single point, 9 runs (spin-polarised): from 20 s (20 atoms, 128 k-points, light settings) to 92 s (20 atoms, 392 k-points) on 16 vCPUs (AMD EPYC), summing to 9.2 min.", "r²SCAN relaxation, 3 runs (spin-polarised): from 19 s (10 atoms, 256 k-points, 5 steps) to 64 s (20 atoms, 147 k-points, 6 steps) on 16 vCPUs (AMD EPYC), summing to 2.3 min.", "r²SCAN single point (10 atoms, 256 k-points, spin-polarised, light settings): 4.9 min on 4 vCPUs (AMD EPYC).", "r²SCAN single point, 2 runs (spin-polarised, light settings): 54 s (20 atoms, 128 k-points) and 6.5 min (40 atoms, 64 k-points) on 16 vCPUs (AMD EPYC).", "r²SCAN single point with band energies (10 atoms, 784 k-points, bands at 156 k-points, spin-polarised): 38 s on 16 vCPUs (AMD EPYC).", "Together these used 5.7 vCPU-hours."]}}